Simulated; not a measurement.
{"formula": "Li4Au2InAl", "space_group": "P-4m2", "property": "electric field gradients and quadrupole couplings", "method": {"name": "r²SCAN", "program": "dft", "known_error": "These runs use's own PAW data, which differ from the ground state's."}, "notes": ["The gradients are for atoms at rest. Vzz is the tensor's principal value of largest size. A coupling is the size of eQVzz/h, for the isotope's tabulated quadrupole moment Q (Stone, IAEA, INDC(NDS)-0833, 2021). A site's number counts its element's sites in the structure's order.", "Spin–orbit coupling is left out, which can move the gradients at and beside Au and In. In our tests it moved some heavy elements' by next to nothing, and Bi's in Bi₂Se₃ by over half."], "caution": "Some of these results are doubtful; see the notes after them.", "structure": {"cell": {"a": 4.423, "c": 6.479}, "sites": [["Li", "1a", 0, 0, 0], ["Li", "1c", 0.5, 0.5, 0.5], ["Li", "2g", 0, 0.5, 0.264], ["Au", "2g", 0, 0.5, 0.7242], ["In", "1b", 0.5, 0.5, 0], ["Al", "1d", 0, 0, 0.5]], "relaxed_in": "r²SCAN", "starting_structure": "a calculated one from the Open Quantum Materials Database"}, "values": {"sites": {"Li1": {"Vzz_1e21_V_per_m2": -0.02}, "Li2": {"Vzz_1e21_V_per_m2": 0.03}, "Li3": {"Vzz_1e21_V_per_m2": -0.01}, "Au": {"Vzz_1e21_V_per_m2": 3.64, "asymmetry": 0.78, "Vzz_axis": "at right angles to c", "isotope": "197Au", "quadrupole_coupling_size_MHz": 48.1, "highest_NQR_line_MHz": 26.4}, "In": {"Vzz_1e21_V_per_m2": -1.93, "asymmetry": 0.0, "isotope": "115In", "quadrupole_coupling_size_MHz": 36.0, "highest_NQR_line_MHz": 6.0}, "Al": {"Vzz_1e21_V_per_m2": 0.35, "asymmetry": 0.0, "isotope": "27Al", "quadrupole_coupling_size_MHz": 1.24, "highest_NQR_line_MHz": 0.372}}}, "ground_state": {"method": "r²SCAN", "program": "dft", "energy_above_hull_meV_per_atom": 0, "magnetic_order": "none"}, "notes_on_the_results": {"notes": ["By Löwdin's projections in the DFT code, Au's d orbitals hold 9.69 electrons, and dxy + dx²−y² − (dxz + dyz)/2 − dz² is −0.02, with z along the axis of Vzz. These counts move charge from anions to cations, so they compare only between sites with like neighbours, and to about 0.03 electron. A positive imbalance makes Vzz more positive, but uneven p orbitals, which aren't counted, often outweigh it.", "The gradient at Au is less sure than the known error says. Those of linear gold(I) were 11 to 38% too small, and those of square-planar gold(III) up to 1.9 mm/s off, most of all where the measured one is near zero.", "At Li1, Li2, Li3, In and Al, a coarser mesh of k-points may change the gradient by up to a quarter, or by 0.04 × 10²¹ V/m² where it is small.", "At Li1 the asymmetry comes out as 0.00, and 7Li's coupling and highest NQR line as 0.024 and 0.012 MHz. Only Vzz is given as a value, and it shows only that the gradient is near zero, since in a metal so small a one may be mostly the k-mesh's noise.", "At Li2 the asymmetry comes out as 0.00, and 7Li's coupling and highest NQR line as 0.033 and 0.016 MHz. Only Vzz is given as a value, and it shows only that the gradient is near zero, since in a metal so small a one may be mostly the k-mesh's noise.", "At Li3 the asymmetry comes out as 0.68, and 7Li's coupling and highest NQR line as 0.011 and 0.006 MHz. Only Vzz is given as a value, and it shows only that the gradient is near zero, since in a metal so small a one may be mostly the k-mesh's noise."]}, "run_times": {"this_property": ["r²SCAN single point with electric field gradients (8 atoms, 3,042 k-points): 60 s on 4 vCPUs (Intel Xeon).", "r²SCAN single point with electric field gradients on a coarser k-mesh as a check (8 atoms, 1,400 k-points): 44 s on 4 vCPUs (Intel Xeon).", "r²SCAN single point (8 atoms, 720 k-points): 31 s on 4 vCPUs (Intel Xeon).", "Together these used 9.0 vCPU-minutes."]}}